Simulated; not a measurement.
{"formula": "YbFe2", "space_group": "Fd-3m", "property": "magnetic moments under pressure", "method": {"name": "r²SCAN, from cells of slightly less and more volume with the shape and atoms relaxed, at 0 K", "program": "dft", "known_error": "In our tests of r²SCAN on three strongly magnetic metals, the net moment's fall with pressure was within 12% of the measured one in two of them, but three times too small in YFe₂, and in 29 crystals whose d ln m/d ln V was 1 or more, another meta-GGA found no magnetic order in half, and typically differed by a factor of two in the rest."}, "notes": ["The values leave out spin–orbit coupling.", "The remaining notes are on the crystal's structure and ground state.", "A real form can lie above another if it is made at high pressure or temperature. DFT can also misrank two forms, as r²SCAN puts rutile above anatase, and hcp Co above bcc.", "r²SCAN binds trivalent Yb too weakly, by about 0.6 eV for each Yb atom beyond its usual error, and divalent YbCl₂ by 0.4, in our tests against measurement. It also puts Yb's filled 4f levels too high, which narrows the gap of a compound of divalent Yb or closes it. r²SCAN puts the magnetic metals Cr, Fe and Co too low in energy beside many of their compounds, so one that has been made can seem unstable, most of all where that element is among its competing phases.", "r²SCAN can give a metal moments that are too large, or that the real one lacks, and can choose the wrong order."], "caution": "The crystal's structure or ground state is in some doubt; see the notes after the results.", "values": {"log_moment_slope_with_log_volume": 0.75, "hydrostatic_bulk_modulus_GPa": 71.3}, "structure": {"origin_choice": 2, "cell": {"a": 7.363}, "sites": [["Yb", "8a", 0.125, 0.125, 0.125], ["Fe", "16d", 0.5, 0.5, 0.5]], "relaxed_in": "r²SCAN", "starting_structure": "a calculated one from the Materials Project"}, "ground_state": {"method": "r²SCAN", "program": "dft", "energy_above_hull_meV_per_atom": 166, "magnetic_order": "antiferromagnetic"}, "notes_on_the_results": {"notes": ["With 2% less and more volume (steps of 0.02 in ln V), and the shape and atoms relaxed, in the same magnetic order, the pressure changes by +1.48 and −1.37 GPa, which is a bulk modulus of 71.3 GPa.", "The integral of the spin density's size, which is 2.04 μB per atom, changes by −1.53% when squeezed and by +1.45% when stretched, so d ln m/d ln V is 0.75.", "The remaining notes are on the crystal's structure and ground state.", "Another structure of this formula, one from the Materials Project in space group P6_3/mmc, lies 39 meV per atom below the crystal.", "In its magnetic order, a distortion strains the crystal by up to 1.1% and shifts atoms by up to 0.09 Å, which is averaged out in the structure that is given.", "Spin–orbit coupling takes the ground state's density of states at the Fermi level from 1.00 to 1.42 per eV per atom. So large a change may come from a sharp peak, and is then unreliable."]}, "run_times": {"this_property": ["r²SCAN relaxation in a fixed cell, 7 runs (12 atoms, 490 k-points, spin-polarised): from 1.8 min to 3.7 min (both of those: 1 step) on 16 vCPUs (AMD EPYC), summing to 19 min.", "r²SCAN relaxation in a fixed cell, with its SCF unconverged (12 atoms, 490 k-points, spin-polarised): 2.8 min on 16 vCPUs (AMD EPYC).", "Together these used 5.9 vCPU-hours."]}}